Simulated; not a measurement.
{"formula": "Rb4Fe3F12", "space_group": "C2/m", "property": "effective masses", "method": {"name": "r²SCAN+U without spin–orbit coupling or phonons, as the bare bands' conductivity masses, averaged over each edge's carriers at 300 K", "program": "The DFT code and BoltzTraP2 26.3.1"}, "notes": ["A carrier's mass is the harmonic mean over directions.", "The distance to the next band is the least at one k-point, among the states within 0.1 eV of the edge.", "A density-of-states mass is that of one band with both spins which would hold as many carriers.", "The moments are held in their order, which a real crystal may have lost at 300 K. Another order, even of nearly the same energy, can halve or double a heavy mass.", "Values are capped at 50 mₑ. A heavier mass is only rough, and the interpolation's noise can make it far too light.", "These masses can depend strongly on the U, and with the same U two codes differed by a quarter in one of our tests. Real carriers in such a crystal may hop as small polarons, which are left out.", "Coordinates of k are in the reciprocal axes of the conventional cell.", "The remaining notes are on the crystal's structure and ground state.", "In our tests on five chlorides and bromides, the gap in r²SCAN with a U was up to 1.5 eV too narrow. We have tested no fluoride, whose gap may be several eV too narrow.", "r²SCAN+U can choose the wrong magnetic order, or give one to a crystal that really has none.", "With a U, an order of the d orbitals can distort a crystal far more than it really does."], "caution": "Some of these results are doubtful; see the notes after them.", "values": {"electron_mass_mₑ": "over 50", "electron_masses_by_direction_mₑ": {"along b": "over 50", "along a": "over 50", "normal to the ab plane": "over 50"}, "electron_density_of_states_mass_mₑ": 26, "effective_density_of_conduction_states_at_300_K_per_cm3": 3.3e+21, "conduction_bottom_at": "zone-boundary point k = (0, 0, 0.5)", "distance_to_the_next_conduction_band_of_its_spin_eV": 0.0, "distance_to_the_conduction_bottom_of_the_other_spin_eV": 1.79, "hole_mass_mₑ": "over 50", "hole_masses_by_direction_mₑ": {"along a": "over 50", "along b": "over 50", "normal to the ab plane": "over 50"}, "hole_density_of_states_mass_mₑ": 18, "effective_density_of_valence_states_at_300_K_per_cm3": 1.8e+21, "valence_top_at": "zone-boundary point k = (1, 0, −0.5)", "distance_to_the_next_valence_band_of_its_spin_eV": 2.29, "distance_to_the_valence_top_of_the_other_spin_eV": 2.06}, "structure": {"cell": {"a": 10.174, "b": 5.872, "c": 10.133, "beta": 109.06}, "sites": [["Rb", "4i", 0.1381, 0, 0.4113], ["Rb", "4i", 0.2866, 0, 0.8668], ["Fe", "2a", 0, 0, 0], ["Fe", "4i", 0.4178, 0, 0.2503], ["F", "4i", 0.2165, 0, 0.122], ["F", "4i", 0.3912, 0, 0.6485], ["F", "8j", 0.0441, 0.2593, 0.8809], ["F", "8j", 0.1263, 0.2629, 0.6472]], "relaxed_in": "r²SCAN+U (U = 2.5 eV on Fe)", "starting_structure": "a guess, made by putting other elements into another crystal's structure, and relaxing or resizing it with learned potentials"}, "ground_state": {"method": "r²SCAN+U", "program": "dft", "energy_above_hull_meV_per_atom": 2, "magnetic_order": "ferrimagnetic", "kind_of_order_is_decided_in_this_method": false}, "notes_on_the_results": {"notes": ["Electrons, whose edge lies at the zone-boundary point k = (0, 0, 0.5): 80 mₑ along b, 130 along a and 880 normal to the ab plane, with a harmonic mean of 140. Their density-of-states mass, that of one band with both spins which would hold as many carriers as all their valleys do, is 26.0 mₑ. At the edge's own wavevector, the next band of its spin lies 0.03 eV higher. Among the states within 0.1 eV of the edge, that vertical distance falls to zero. The other spin's edge lies about 1.79 eV higher.", "Holes, whose edge lies at the zone-boundary point k = (1, 0, −0.5): 66 mₑ along a, 180 along b and 59000 normal to the ab plane, with a harmonic mean of 140. Their density-of-states mass, that of one band with both spins which would hold as many carriers as all their valleys do, is 17.5 mₑ. At the edge's own wavevector, the next band of its spin lies 2.41 eV lower. Among the states within 0.1 eV of the edge, that vertical distance falls to about 2.29 eV. The other spin's edge lies about 2.06 eV lower.", "The interpolation failed our checks on a uniform k-mesh of 192 points, so these masses are from one of 500, with any finer points near the band edges.", "The remaining notes are on the crystal's structure and ground state.", "The crystal's relaxation began in space group R-3m with 19 atoms in the primitive cell, and didn't keep that symmetry.", "The magnetic order is undecided, since the lowest states are too close to rank with confidence."], "on_the_method": {"known_error": "We have no test on magnets or on bands as narrow as its electrons' and holes', whose masses depend strongly on the functional and the U, and whose real carriers often hop as small polarons."}}, "run_times": {"this_property": ["r²SCAN+U single point with band energies, 8 runs (19 atoms, 160 k-points, spin-polarised): from 30 s (bands at 61 k-points) to 2.8 min (bands at 320 k-points) on 16 vCPUs, summing to 8.6 min.", "BoltzTraP2, band interpolation and Boltzmann transport, 2 runs (19 atoms, 7 bands): 5 s (162 irreducible k-points) and 7 s (57 irreducible k-points) on 4 vCPUs (AMD EPYC).", "Together these used 2.3 vCPU-hours."]}}